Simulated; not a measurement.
{"property": "capture of carriers at a defect's level", "host": "α-Al₂O₃", "formula": "Al2O3", "space_group": "R-3c", "defect": "F on a site of O", "symbol": "F_O", "level": "(+1/0)", "series": ["Capture at the levels of F_O in α-Al₂O₃", "Capture at the (+1/0) level of F_O in α-Al₂O₃, alone and with a neighbouring defect", "Capture at the (+1/0) level of defects on a site of O in α-Al₂O₃", "Capture at the (+1/0) level of F on an anion's site, in several hosts"], "method": "Every value is calculated by DFT, and not measured, in our plane-wave PAW DFT code. Each is under its method's name: the screened hybrid HSE06; DD-r²SCAN, which is r²SCAN with a share of 1/ε∞ = 0.322 of unscreened exact exchange; the middle-range hybrid HISS; or plain r²SCAN, whose gap is too narrow. The cell has 190 sites, on r²SCAN's lattice, with one mean-value k-point and smooth cutoffs centred on 510 eV (HSE06 and HISS) and 570 eV (DD-r²SCAN and r²SCAN). Each charge's start came from a search of many sites, shapes and spins in r²SCAN and HSE06, on an earlier build. HSE06 relaxed those starts. To find two states that a downhill path joins, one charge's structure is then given the other charge and relaxed. Each method relaxed both states at those spins, and followed each along the line through the minima, with closed shells kept unpolarised. Lower electronic states were searched for at both minima's structures, and not at the other points. The points take a looser SCF tolerance than the default, which moved a test's energy by under 0.2 meV. Where the carrier leaves its orbital on the defect, the difference of the two curves is extended as a straight line. Levels have Kumagai and Oba's correction (Phys. Rev. B 89, 195205), and count from that method's own band edges. The ions beyond the cell are added, as a second vibration that a point charge displaces, to the relaxation energies, Huang–Rhys factors, light, barriers and cross-sections. Cross-sections follow Alkauskas, Yan and Van de Walle (Phys. Rev. B 90, 075202), on each method's anharmonic curves. All take HSE06's electron–phonon coupling with the bands within 26 meV of the edge, uncorrected for the cell's charge, and a point charge's Sommerfeld factor at HSE06's harmonic mean mass. That analysis is by our own code. There is no spin–orbit coupling, dispersion term, vibrational entropy or narrowing of the gap by vibrations.", "lab_check": {"result": "This kind missed most of the marks that were set before it was compared with measurements. Only its levels passed. The figures are HSE06's, mostly for Si, Ge and GaN, and no gate oxide or silicon nitride was checked.", "levels": "Passed in HSE06 and DD-r²SCAN, and missed in the other two. 55 of 57 were found, and missed by 0.13 eV on average (10% of the gap), and by up to 0.67. DD-r²SCAN's missed by 0.13, HISS's by 0.18 and r²SCAN's by 0.28. Differences within a host missed by 0.14 eV, which is 90% of their mean size, though those over 0.2 eV had the right sign in 93% of pairs. The only three in oxides (Ga₂O₃ and ZnO) were all about 0.4 eV too shallow (34 to 71% of their depth). HSE06's gaps of GaN and AlN are 8% too narrow, and the other hybrids' 5 to 16% too wide. Oxides' gaps may be further off.", "relaxation_energies": "Missed. 20 were too large by 0.17 eV on average (53% of the measured mean), as an offset and not a factor, and the other hybrids' were larger still. In GaN about 0.07 eV of that comes from how the measured ones are defined. Changes within a host were good to 28%, and those over 0.1 eV had the right sign in 96% of pairs. Ten phonon energies were 37% too low, largely as they leave out the ions beyond the cell.", "light": "Missed. All 16 energies were too low, by 0.45 eV on average (17%; DD-r²SCAN's missed by 12% and HISS's by 11%) and by up to 1.3 in ZnO, though changes over 0.2 eV within a host all had the right sign. Ten widths in GaN were within 11% on average, but their order was unreliable.", "cross_sections": "Missed badly. 30 of 44 got a value. The 16 that release under three times their relaxation energy were off by a median factor of 10, and by up to 10⁵. The other 14 were off by a median factor of about 6,000, and by up to 10¹⁰ or more, nearly all too low, as were all 7 at attractive centres.", "barriers": "Missed. The cross-sections' own had a value for only 11, which missed by 0.02 eV on average, or as much as their size. Of the 16 classical barriers on the curves, 8 were under 0.1 eV, and the rest were 0.12 to 2.3 eV. So a high barrier or a small cross-section here doesn't show that the real capture is slow."}, "known_error": "A random sample, of 69 levels of 25 defects, was repeated in HSE06 in a cell about twice as large, at one k-point. In gaps over 2 eV the levels moved by 0.3% of the gap on average, the relaxation energies by 1.5% of their mean and the barriers by 5% of theirs. In narrower gaps those were 1.3%, 7% and 27%, the last mostly in a few cases. Cross-sections typically moved under twofold, but at worst by over 10⁵ (in Ge). By the later, fuller set of those repeats, about one in nine distances between the minima, and one in seven Huang–Rhys factors, moved by 10% or more. Searching 26 crossings in all coordinates changed their barriers by about 20% of their mean, and lowered 5 by over 0.1 eV. In a small cell, VASP's HSE06 repeated 172 sums of the two relaxation energies to 0.3% of their mean in the wider gaps, and to 0.5% in the narrower. In one more it ended in another electronic state, and was 55% higher. A barrier that rests on an extended curve is rough. Searching 61 defects again, with three times the random moves, found a lower state at 7 of their 183 stable charges (4%).", "definitions": "Q is the mass-weighted distance along the straight line from the higher charge's minimum (x = 0) to the lower's (x = 1). A charge's relaxation energy is its energy at the other's structure above its own minimum. Its phonon energy is from the cell's curvature along Q about that minimum, and its Huang–Rhys factor counts the phonons in its relaxation. A barrier on the curves is the least classical energy at which the two states meet, with the carrier at its band's edge. Tunnelling or a crossing off the line can make a real activation energy far lower, and a repulsive centre's field adds to it. Marcus's is (released − λ)²/4λ, for the mean relaxation energy λ, where the two are within twofold. A capture is inverted if it releases more than the final charge's relaxation energy. Light's energies are vertical ones, between the level and that band's edge. They're given where they lie in the gap and both charges keep the carrier on the defect, and don't show that it glows. A width is at half height, for a Gaussian. It takes one vibration along the line for all those in the cell, and so is narrower than they would give wherever soft and stiff ones both take part. A cross-section is for direct capture by many phonons alone, into one final structure, and is the coefficient over √(3kT/m), with the density-of-states mass. It leaves out capture through excited or hydrogen-like states, other vibrations, Auger capture and light, so a real one can be far larger. The carrier is taken to be in its band, though many oxides trap holes by themselves. A host's atom between the sites, with an empty site beside it, has sometimes just swung aside by about 1 Å, with its bonds whole. A small v is a vacancy.", "notes_with_values_in_HSE06_unless_they_name_another_method": ["Some of these results are doubtful; see the notes after them."], "band_gap_eV": {"HSE06": 8.11, "DD-r²SCAN": 10.15, "HISS": 9.45, "r²SCAN": 7.15}, "level_above_valence_band_eV": {"HSE06": 8.05, "DD-r²SCAN": 9.21, "HISS": 8.9, "r²SCAN": 7.26}, "distance_between_the_minima_u½Å": {"HSE06": 2.57, "DD-r²SCAN": 2.72, "HISS": 2.72, "r²SCAN": 2.59}, "longest_move_of_an_atom_Å": {"HSE06": 0.46, "DD-r²SCAN": 0.48, "HISS": 0.48, "r²SCAN": 0.46}, "part_of_each_relaxation_energy_from_ions_beyond_the_cell_eV": 0.39, "states": [{"charge": 1, "net_spin_μB": 0, "structure_in_HSE06": "One F lies on a 4-fold site of O, with 4 Al at 1.94 to 2.18 Å.", "relaxation_energy_eV": {"HSE06": 2.54, "DD-r²SCAN": 2.83, "HISS": 2.86, "r²SCAN": 2.56}, "phonon_energy_meV": {"HSE06": 56, "DD-r²SCAN": 56, "HISS": 56, "r²SCAN": 55}, "Huang_Rhys_factor": {"HSE06": 42.0, "DD-r²SCAN": 47.0, "HISS": 47.0, "r²SCAN": 43.0}}, {"charge": 0, "net_spin_μB": 1, "structure_in_HSE06": "One F lies 0.59 Å from a 4-fold site of O, with 2 Al at 1.78 Å.", "relaxation_is_a_rough_one_from_an_extended_curve_in": "HSE06, DD-r²SCAN, HISS and r²SCAN", "relaxation_energy_eV": {"HSE06": 2.13, "DD-r²SCAN": 2.5, "HISS": 2.5, "r²SCAN": 2.08}, "phonon_energy_meV": {"HSE06": 47, "DD-r²SCAN": 53, "HISS": 53, "r²SCAN": 46}, "Huang_Rhys_factor": {"HSE06": 40.0, "DD-r²SCAN": 44.0, "HISS": 43.0, "r²SCAN": 40.0}}], "electron_capture": {"reaction": "F_O(+1) + e⁻ → F_O(0)", "centre": "attractive", "energy_released_eV": {"HSE06": 0.06, "DD-r²SCAN": 0.94, "HISS": 0.54, "r²SCAN": -0.1}, "barrier_rests_on_an_extended_curve_in": "HSE06, DD-r²SCAN, HISS and r²SCAN", "Marcus's_barrier_eV": {"HSE06": 0.55, "DD-r²SCAN": 0.28, "HISS": 0.43, "r²SCAN": 0.63}, "absorbed_light_that_frees_the_carrier_eV": {"HSE06": 2.6, "DD-r²SCAN": 3.77, "HISS": 3.4, "r²SCAN": 2.45}, "doubts_on_the_cross_section": "An attractive centre often captures much faster through its hydrogen-like states.", "direct_multiphonon_cross_section_at_300_K_cm²": {"HSE06": 4.3e-20, "DD-r²SCAN": 1.4e-15, "HISS": 5.7e-18, "r²SCAN": 1.9e-21}, "its_range_among_the_hybrids_in_decades": 4.5, "in_HSE06": {"coupling_eV_per_u½Å": 0.4, "coupling_taken_at": "F_O(0)", "Sommerfeld_factor_at_300_K": 10.0, "coefficient_at_300_K_cm³_per_s": 8.1e-13, "cross_section_cm²": {"150 K": 4.8e-24, "450 K": 4.6e-18}, "its_activation_energy_near_300_K_eV": 0.33}}, "hole_capture": {"reaction": "F_O(0) + h⁺ → F_O(+1)", "centre": "neutral", "energy_released_eV": {"HSE06": 8.05, "DD-r²SCAN": 9.21, "HISS": 8.9, "r²SCAN": 7.26}, "barrier_on_the_curves_eV": {"HSE06": "over 2.5", "DD-r²SCAN": "over 2.5", "HISS": "over 2.5", "r²SCAN": "over 2.5"}, "Marcus's_barrier_eV": {"HSE06": "over 2.5", "DD-r²SCAN": "over 2.5", "HISS": "over 2.5", "r²SCAN": "over 2.5"}, "emitted_light_eV": {"HSE06": 5.51, "DD-r²SCAN": 6.38, "HISS": 6.04, "r²SCAN": 4.7}, "its_width_at_0_K_eV": {"HSE06": 0.92, "DD-r²SCAN": 0.93, "HISS": 0.94, "r²SCAN": 0.93}, "doubts_on_the_cross_section": "In HSE06 the capture releases over three times its relaxation energy, where one vibration gives far too little, and other routes usually take over. The coupling along the line is very weak, as it is where symmetry forbids it, so other vibrations, or a band just past the edge, may carry the capture.", "direct_multiphonon_cross_section_at_300_K_cm²": {"HSE06": "under 1e-24", "DD-r²SCAN": "under 1e-24", "HISS": "under 1e-24", "r²SCAN": "under 1e-24"}, "in_HSE06": {"coupling_eV_per_u½Å": 0.0011, "coupling_taken_at": "F_O(0)", "Sommerfeld_factor_at_300_K": 1.0}}, "agreement_between_methods": {"the_level_lies": {"in the gap's upper half": "HSE06, DD-r²SCAN and HISS", "outside the gap": "r²SCAN"}, "the_lower_barrier_on_the_curves_is": {"the electron's": "HSE06, DD-r²SCAN, HISS and r²SCAN"}, "the_electron's_capture_is": {"not inverted": "HSE06, DD-r²SCAN, HISS and r²SCAN"}, "the_hole's_capture_is": {"inverted": "HSE06, DD-r²SCAN, HISS and r²SCAN"}, "range_of_λ_among_the_hybrids_as_percent_of_its_mean": 13}, "atoms_in_HSE06": {"orbital_that_takes_the_carrier": "By Löwdin's projections at x = 0.75 and one k-point, which can make like atoms differ, it has 23% on Al3 (mostly p), 22% on Al4 (mostly p), 7% on O2 (mostly p), 7% on O1 (mostly p) and 6% on F1 (mostly s), and 4% on the half of the atoms that is furthest from the defect.", "bonds_and_near_distances_that_change_most_Å_from_+1_to_0": ["Al3–F1 2.182 → 2.512", "Al4–F1 2.183 → 2.499", "Al3–Al4 2.80 → 2.63", "Al2–F1 1.940 → 1.778", "Al1–F1 1.940 → 1.779", "O2–Al6 1.911 → 1.813", "Al5–O1 1.911 → 1.814"], "columns": "atom | place at x = 0, in Å from the defect's middle | move to x = 1, in Å | moments at x = 0 and 1, in μB | Bader charges likewise", "nearest_atoms": ["F1 | 0.00 0.00 0.00 | -0.24 -0.40 -0.01 | 0.00 0.13 | -0.95 -1.01", "Al1 | 0.83 -1.49 -0.93 | -0.01 -0.01 0.01 | 0.00 0.03 | 2.59 2.59", "Al2 | -1.71 -0.02 0.93 | -0.01 -0.02 -0.01 | 0.00 0.03 | 2.59 2.59", "Al3 | 0.83 1.45 1.40 | -0.02 0.01 -0.09 | 0.00 0.21 | 2.59 2.31", "Al4 | 0.84 1.45 -1.40 | 0.02 -0.01 0.09 | 0.00 0.20 | 2.59 2.33", "O1 | 0.07 2.58 0.01 | 0.00 0.18 -0.01 | 0.00 0.09 | -1.72 -1.78", "O2 | 2.19 1.35 -0.01 | 0.16 0.09 0.01 | 0.00 0.09 | -1.72 -1.78", "Al5 | 0.79 4.14 0.84 | 0.01 0.05 0.00 | 0.00 0.01 | 2.59 2.58", "Al6 | 3.19 2.75 -0.84 | 0.04 0.03 0.00 | 0.00 0.01 | 2.59 2.58"]}, "curves_in_HSE06": {"columns": "x | Q in u½Å | the cell's energy in eV above its own minimum, of F_O(+1) | of F_O(0). Brackets mark a point that the curve leaves out, as one charge's electrons are changing their state there or before it, and a dash one that wasn't obtained.", "points": ["-0.93 | -2.40 | 2.640 | (2.758)", "-0.71 | -1.83 | 1.429 | (1.560)", "-0.48 | -1.24 | 0.620 | (0.761)", "-0.25 | -0.63 | 0.154 | (0.296)", "0.00 | 0.00 | 0.000 | (0.122)", "0.25 | 0.64 | 0.146 | (0.183)", "0.50 | 1.29 | 0.567 | (0.243)", "0.75 | 1.93 | 1.239 | 0.097", "1.00 | 2.57 | 2.146 | 0.000", "1.32 | 3.40 | 3.639 | 0.211", "1.54 | 3.96 | 4.834 | 0.607", "1.81 | 4.66 | 6.538 | 1.401", "2.10 | 5.40 | 8.581 | 2.601"]}, "host_crystal": {"primitive_cell_Å": ["-4.7596 0.0000 0.0000", "2.3798 -4.1219 0.0000", "-2.3798 1.3740 4.3321"], "supercell_matrix": [[-2, -3, -1], [0, 2, -1], [3, 0, -1]], "nearest_image_Å": 12.7, "means_over_directions_in_r²SCAN": {"optical_permittivity": 3.1, "static_permittivity": 10.1, "mean_longitudinal_optical_phonon_meV": 108}, "masses_of_one_band_and_valley_in_HSE06": {"electron": {"density_of_states": 0.38, "harmonic_mean": 0.38}, "hole": {"density_of_states": 2.1, "harmonic_mean": 0.9}}}, "notes_on_the_results": {"notes_with_values_in_HSE06_unless_they_name_another_method": ["F_O(0) is never the lowest charge (a negative U), by at least 0.53 eV: +1 and -1 are equal at 7.52 eV from the valence band's edge.", "In r²SCAN the level lies outside the gap, so one of the two charges would give up its carrier to a band."]}, "run_times": ["HSE06 relaxation and search for lower electronic states in our DFT code, 3 runs (190 atoms): 17 to 20 s each on one H100.", "HSE06 in our DFT code: both charges' relaxations, the points of both curves, and the searches for lower electronic states (190 atoms): 135 s on one H100.", "HSE06 relaxation of the perfect supercell, and band edges in the primitive cell, in our DFT code (190 atoms): 22 s on one H200.", "HSE06 electron–phonon couplings with the band edges in our DFT code (190 atoms): 82 s on one H100.", "DD-r²SCAN in our DFT code: both charges' relaxations, the points of both curves, and the searches for lower electronic states (190 atoms): 206 s on one H100.", "DD-r²SCAN relaxation of the perfect supercell, and band edges in the primitive cell, in our DFT code (190 atoms): 15 s on one H100.", "HISS in our DFT code: both charges' relaxations, the points of both curves, and the searches for lower electronic states (190 atoms): 198 s on one H100.", "HISS relaxation of the perfect supercell, and band edges in the primitive cell, in our DFT code (190 atoms): 28 s on one H200.", "r²SCAN in our DFT code: both charges' relaxations, the points of both curves, and the searches for lower electronic states (190 atoms): 590 s on 32 vCPUs (AMD EPYC 9755).", "r²SCAN relaxation of the perfect supercell, and band edges in the primitive cell, in our DFT code (190 atoms): 20 s on 32 vCPUs (Intel Xeon)."]}